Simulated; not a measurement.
{"formula": "LaOs2", "space_group": "P6_3/mmc", "property": "electric field gradients and quadrupole couplings", "method": {"name": "r²SCAN", "program": "dft", "known_error": "These runs use's own PAW data, which differ from the ground state's."}, "notes": ["The gradients are for atoms at rest. Vzz is the tensor's principal value of largest size. A coupling is the size of eQVzz/h, for the isotope's tabulated quadrupole moment Q (Stone, IAEA, INDC(NDS)-0833, 2021). A site's number counts its element's sites in the structure's order.", "Spin–orbit coupling is left out, which can move the gradients at and beside Os. In our tests it moved some heavy elements' by next to nothing, and Bi's in Bi₂Se₃ by over half."], "caution": "Some of these results are doubtful; see the notes after them.", "values": {"sites": {"La": {"Vzz_1e21_V_per_m2": -5.28, "asymmetry": 0.0, "isotope": "139La", "quadrupole_coupling_size_MHz": 26.3, "highest_NQR_line_MHz": 5.63}, "Os1": {"Vzz_1e21_V_per_m2": -20.7, "asymmetry": 0.0, "Vzz_axis": "along c", "isotope": "189Os", "quadrupole_coupling_size_MHz": 431, "highest_NQR_line_MHz": 215}, "Os2": {"Vzz_1e21_V_per_m2": -20.6, "asymmetry": 0.18, "Vzz_axis": "at right angles to c", "isotope": "189Os", "quadrupole_coupling_size_MHz": 428, "highest_NQR_line_MHz": 215}}}, "structure": {"cell": {"a": 5.337, "c": 9.326}, "sites": [["La", "4f", "1/3", "2/3", 0.065], ["Os", "2a", 0, 0, 0], ["Os", "6h", 0.8309, 0.6618, 0.25]], "relaxed_in": "r²SCAN", "starting_structure": "a calculated one from the Materials Project"}, "ground_state": {"method": "r²SCAN", "program": "dft", "energy_above_hull_meV_per_atom": 55, "magnetic_order": "none"}, "notes_on_the_results": {"notes": ["At Os2, a coarser mesh of k-points changes the gradient by 9%.", "By Löwdin's projections in the DFT code, Os1's d orbitals hold 6.99 electrons, and dxy + dx²−y² − (dxz + dyz)/2 − dz² is +0.31, with z along the axis of Vzz; Os2's d orbitals hold 6.92 electrons, and dxy + dx²−y² − (dxz + dyz)/2 − dz² is +0.27, with z along the axis of Vzz. These counts move charge from anions to cations, so they compare only between sites with like neighbours, and to about 0.03 electron. A positive imbalance makes Vzz more positive, but uneven p orbitals, which aren't counted, often outweigh it.", "At La, a coarser mesh of k-points may change the gradient by up to a quarter, or by 0.04 × 10²¹ V/m² where it is small.", "We haven't compared a gradient at Os1 and Os2 with measurement, so the known error doesn't cover it."]}, "run_times": {"this_property": ["r²SCAN single point with electric field gradients (12 atoms, 1,008 k-points): 2.0 min on 4 vCPUs (Intel Xeon).", "r²SCAN single point with electric field gradients on a coarser k-mesh as a check (12 atoms, 486 k-points): 38 s on 4 vCPUs (Intel Xeon).", "r²SCAN single point (12 atoms, 486 k-points): 33 s on 4 vCPUs (AMD EPYC).", "Together these used 13 vCPU-minutes."]}}